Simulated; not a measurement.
{"formula": "GdHS", "space_group": "P6_3/mmc", "property": "relaxed structure and formation energy", "method": {"name": "r²SCAN", "program": "dft", "known_error": "On compounds other than oxides and halides in our tests, it missed measured formation enthalpies by 0.06 eV per atom and volumes by 1.6% on average. Its competing phases and elements may have used any of our builds. Put on one zero, their energies agreed within 0.13 meV per atom in nine of ten, but about one magnetic run in fifty ended in another state."}, "notes": ["A learned potential took the relaxation's first steps, and DFT finished it. No distortion of lower symmetry was looked for, except any that an order of spins or orbitals brings, so the crystal may be unstable against one.", "The hull is built from a list of measured and predicted phases of these elements, in the same method. Most of those were relaxed by a learned potential and then loosely by DFT, which in a few left the potential's cell as it was.", "The formation energy leaves out zero-point energy, which matters with so much hydrogen.", "Its gap is called direct or indirect in the zone of the magnetic cell, which is twice as large as the crystal's primitive cell and folds its bands.", "The gap in r²SCAN is typically 20 to 30% too narrow, by our tests.", "r²SCAN can choose the wrong magnetic order, or give one to a crystal that really has none."], "caution": "Some of these results are doubtful; see the notes after them.", "values": {"formation_energy_eV_per_atom": -1.741, "energy_above_hull_meV_per_atom": 0, "cohesive_energy_eV_per_atom": 4.85, "band_gap_eV": 2.32, "gap_is_direct": true, "least_direct_gap_eV": 2.32, "density_g_per_cm3": 6.72, "volume_Å3_per_atom": 15.67, "magnetic_order": "antiferromagnetic", "kind_of_order_is_decided_in_this_method": true, "net_moment_μB_per_formula_unit": 0.0, "dimensions_of_bonding": 3, "is_polar": false, "nearest_neighbours_Å": {"Gd–H": 2.2, "Gd–S": 2.89}, "neighbours": {"Gd": "3 H at 2.20 Å and 6 S at 2.89 Å", "H": "3 Gd at 2.20 Å", "S": "6 Gd at 2.89 Å"}, "shortest_distances_of_other_pairs_Å": {"Gd–Gd": 3.81}, "lowest_mixture_of_other_formulas": [{"formula": "Gd2H4S", "space_group": "R-3m", "share_of_atoms": 0.583, "formation_energy_eV_per_atom": -1.154, "structure_is_by_analogy": true}, {"formula": "Gd2S3", "space_group": "Pnma", "share_of_atoms": 0.417, "formation_energy_eV_per_atom": -2.356, "structure_is_from": "the Materials Project"}], "energy_above_that_mixture_meV_per_atom": -86}, "structure": {"cell": {"a": 3.815, "c": 7.461}, "sites": [["Gd", "2c", "1/3", "2/3", 0.25], ["H", "2d", "1/3", "2/3", 0.75], ["S", "2a", 0, 0, 0]], "relaxed_in": "r²SCAN", "before_relaxation": {"source": "a guess, made by putting other elements into a structure that a learned potential had relaxed, and scaling its cell", "space_group": "P6_3/mmc", "cell": {"a": 3.851, "c": 7.213}, "sites": [["Gd", "2c", "1/3", "2/3", 0.25], ["H", "2d", "1/3", "2/3", 0.75], ["S", "2a", 0, 0, 0]]}}, "notes_on_the_results": {"notes": ["Through its 3 H and 6 S, Gd shares faces with 6 Gd, edges with 6 Gd, and corners with 6 Gd.", "The formation energy is relative to ferromagnetic hcp Gd, H₂ molecules and orthorhombic S₈.", "Another structure of this formula, one built by analogy with a form of GdHSe, in space group P-6m2, is level with the crystal, and has nearly the same volume."]}, "run_times": {"relaxation_and_ground_state": ["The learned potential PET-OMat, first guess at the structure, which DFT may not use (6 atoms): 6 s on 4 vCPUs (AMD EPYC).", "r²SCAN single point, 13 runs (spin-polarised): from 7 s (6 atoms, 75 k-points, light settings) to 32 s (24 atoms, 36 k-points, light settings) on 4 vCPUs (Intel Xeon), summing to 2.5 min.", "r²SCAN single point (12 atoms, 250 k-points, spin-polarised): 16 s on 16 vCPUs (Intel Xeon).", "r²SCAN relaxation (6 atoms, 144 k-points, spin-polarised, 5 steps): 16 s on 4 vCPUs (Intel Xeon).", "r²SCAN single point with band energies, 2 runs (12 atoms, 250 k-points, spin-polarised): 14 s (bands at 4 k-points) and 16 s (bands at 87 k-points) on 16 vCPUs (Intel Xeon).", "Together these used 24 vCPU-minutes."]}}